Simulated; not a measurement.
{"formula": "DyCuS2", "space_group": "Pnma", "property": "Bader charges", "method": {"name": "r²SCAN, with Bader's analysis of the density", "program": "our DFT code", "known_error": "In our tests on ten compounds of lanthanides with 4f in the core, our DFT code's charge on the lanthanide was 0.03 to 0.08 e higher than VASP's, and no other element's differed by more."}, "notes": ["A Bader charge is not an oxidation state: in a salt it's usually smaller, and in an alloy it also counts how the atoms share the space.", "Our own script averages the atoms' charges, and gives any maximum of the density on a bond between two like atoms of a non-metal or metalloid to those atoms.", "The remaining notes are on the crystal's structure and ground state.", "Dy is calculated as trivalent, with its 4f electrons held in the core, so their moment and levels are left out. Its PAW file is pslibrary's, regenerated with an added f projector that was set by agreement with VASP.", "r²SCAN puts Cu's and Ag's filled d levels too high, so such a compound's gap is typically 0.6 to 1.1 eV too narrow, and can close."], "structure": {"cell": {"a": 13.418, "b": 3.94, "c": 6.237}, "sites": [["Dy", "4c", 0.1341, 0.25, 0.0013], ["Cu", "4c", 0.4567, 0.25, 0.1241], ["S", "4c", 0.2973, 0.25, 0.2564], ["S", "4c", 0.4608, 0.25, 0.7466]], "relaxed_in": "r²SCAN", "starting_structure": "a calculated one from the Materials Project"}, "values": {"mean_charges_e": {"Dy": 1.94, "Cu": 0.49, "S": -1.22}, "mean_basin_volumes_Å3": {"Dy": 15.5, "Cu": 13.3, "S": 26.8}}, "ground_state": {"method": "r²SCAN", "program": "our DFT code", "energy_above_hull_meV_per_atom": 0, "magnetic_order_without_4f_moments": "none"}, "notes_on_the_results": {"notes": ["The remaining notes are on the crystal's structure and ground state.", "The crystal's relaxation began in space group P2_12_12_1 with 16 atoms in the primitive cell, and ended within 0.03 Å of the higher symmetry of space group Pnma."]}, "run_times": {"this_property": ["Our DFT code, r²SCAN single point with Bader charges (16 atoms, 112 k-points): 41 s on 4 vCPUs (AMD EPYC)."]}}